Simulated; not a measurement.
{"formula": "SrAl2GeO6", "space_group": "C2/c", "property": "point defect", "of": {"defect": "N on O's site", "site": ["O", "8f", 0.1354, 0.2117, 0.698]}, "method": {"name": "HSE06 supercell at one k-point, with the atoms held where r²SCAN left them after a search in PBEsol, and corrected for its size", "program": "VASP 6.6.1, with our DFT code for the band gap and the permittivities, and pydefect 0.10.1 for the correction"}, "notes": ["Charges from +1 to −1 were calculated, in a supercell of 80 atoms whose images lie 10.2 Å apart. There, at one mean-value k-point, away from Γ, VASP relaxed twelve defect structures with PBEsol, and then, with r²SCAN, the best at each charge that the defect held. A relaxation stops, often at its first step in the second functional, once it is predicted to gain under 4 meV more in the first or 8 meV in the second, and that gain is counted. One that runs out of steps may have up to 50 meV left. The size correction (after Kumagai and Oba) uses a static permittivity of 6.3 to 8.3 by axis. Of three sites it is on the one that is lowest at a charge of −1, by 0.14 and 0.57 eV in PBEsol. Its other charges were started only there, and on another site its levels may differ.", "Each charge's spin was chosen at a k-point that splits degenerate levels, and in PBEsol unless another came close there, so a higher one may be the true one. Only the nearest neighbours are listed, so longer bonds may be left out.", "The remaining notes are on the crystal's structure and ground state.", "The gap in r²SCAN is typically 20 to 30% too narrow, by our tests."], "caution": "Some of these results are doubtful; see the notes after them.", "values": {"host_band_gap_eV": 5.61, "stable_charges": [1, 0, -1], "transition_levels": [{"charges": "+1/0", "above_valence_band_eV": 1.09, "below_conduction_band_eV": 4.53}, {"charges": "0/-1", "above_valence_band_eV": 2.72, "below_conduction_band_eV": 2.89}]}, "structure": {"cell": {"a": 9.625, "b": 10.931, "c": 5.618, "beta": 110.07}, "sites": [["Sr", "4e", 0, 0.1542, 0.25], ["Al", "8f", 0.2362, 0.08, 0.8419], ["Ge", "4e", 0, 0.6947, 0.25], ["O", "8f", 0.0779, 0.3739, 0.0439], ["O", "8f", 0.1354, 0.2117, 0.698], ["O", "8f", 0.179, 0.0229, 0.0849]], "relaxed_in": "r²SCAN", "starting_structure": "a calculated one from the Alexandria database"}, "ground_state": {"method": "r²SCAN", "program": "our DFT code", "energy_above_hull_meV_per_atom": 60, "magnetic_order": "none"}, "notes_on_the_results": {"notes": ["VASP then ran HSE06 on three of the defect's structures and on the perfect cell, with the atoms held. Those are the states that were stable in r²SCAN or might become so, and the hybrid hasn't tested any other charge. The valence-band top is the perfect cell's highest level, moved by r²SCAN's step from its k-point to the true top, and the gap of 5.6 eV is HSE06's by our DFT code.", "As the Fermi level rises through the gap, the defect's charge goes from +1 to 0, then −1. (+1/0) lies 1.09 eV above the valence-band top and 4.53 eV below the conduction-band bottom. (0/−1) lies 2.72 eV above the valence-band top and 2.89 eV below the conduction-band bottom.", "Counting from the valence-band top, the study from r²SCAN's energies, in the same gap, has (+1/0) at 1.16 eV; (0/−1) at 2.76 eV.", "At a charge of −1, it has 1 Ge at 1.78 Å, 1 Al at 1.81 Å and 1 Sr at 2.53 Å, where O had 1 Ge at 1.76 Å, 1 Al at 1.77 Å and 1 Sr at 2.49 Å, and lies 0.4 Å off the site. At a charge of 0, with one unpaired electron and 82% of the atoms' spin on one N, it has 1 Ge at 1.85 Å, 1 Al at 1.86 Å and 1 Sr at 2.56 Å, where O had 1 Ge at 1.76 Å, 1 Al at 1.77 Å and 1 Sr at 2.49 Å. At a charge of +1, with two unpaired electrons and 79% of the atoms' spin on one N, it has 1 Ge at 1.91 Å, 1 Al at 1.92 Å and 1 Sr at 2.81 Å, where O had 1 Ge at 1.76 Å, 1 Al at 1.77 Å and 1 Sr at 2.49 Å.", "HSE06 often makes so wide a gap too narrow, by a few tenths of an eV or, in the widest, by over 2 eV, so levels may lie further from one edge or both than is given, and one just inside the true gap may be missed."], "on_the_method": {"known_error": "Only two deep acceptors' levels were checked, which were 0.06 and 0.13 eV deeper than measured."}}, "run_times": {"this_property": ["Our DFT code, r²SCAN single point (20 atoms, 36 k-points): 25 s on 4 vCPUs (Intel Xeon).", "Our DFT code, HSE06 single point (20 atoms, 24 k-points): 62 s on 16 vCPUs (Intel Xeon).", "Our DFT code, r²SCAN single point with band energies (20 atoms, 75 k-points, bands at 4 k-points): 32 s on 4 vCPUs (Intel Xeon).", "Our DFT code, r²SCAN DFPT Γ-point phonons, permittivity and Born charges with their ground state (20 atoms, 36 k-points, further k-points of its own for the field's response): 82 s on 16 vCPUs (Intel Xeon).", "pydefect, finite-size charge corrections, 13 runs: 2 to 3 s each on 4 vCPUs (AMD EPYC), summing to 29 s.", "Its runs, timed or not, include those on the perfect crystal, and the semilocal search for the defect's structures."]}}